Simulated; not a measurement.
{"formula": "Tl2ScInBr6", "space_group": "R-3", "property": "effective masses", "method": {"name": "r²SCAN+rVV10 without spin–orbit coupling or phonons, as the bare bands' conductivity masses, averaged over each edge's carriers at 300 K", "program": "The DFT code and BoltzTraP2 26.3.1", "known_error": "In our tests against HSE06 with spin–orbit coupling, r²SCAN's mean masses were 8% off for the electrons of 12 semiconductors and 13% off for the holes of nine, which were mostly too light."}, "notes": ["A carrier's mass is the harmonic mean over directions.", "The distance to the next band is the least at one k-point, among the states within 0.1 eV of the edge.", "Spin–orbit coupling on its heavy atoms can change the masses markedly.", "Coordinates of k are in the reciprocal axes of the conventional cell.", "The remaining notes are on the crystal's structure and ground state.", "The gap of a halide in r²SCAN+rVV10 is typically 25 to 35% too narrow, by our tests.", "With spin–orbit coupling a gap in r²SCAN+rVV10 is usually too narrow, so it needn't be nearer the real one than the gap without."], "caution": "Some of these results are doubtful; see the notes after them.", "values": {"electron_mass_mₑ": 1.0, "electron_masses_by_direction_mₑ": {"in the ab plane": 1.2, "along c": 0.79}, "electron_density_of_states_mass_mₑ": 0.97, "effective_density_of_conduction_states_at_300_K_per_cm3": 2.4e+19, "conduction_bottom_at": "zone-boundary point k = (0, 0, 1.5)", "distance_to_the_next_conduction_band_eV": 0.23, "hole_mass_mₑ": 1.6, "hole_masses_by_direction_mₑ": {"in the ab plane": 1.4, "along c": 2.3}, "hole_density_of_states_mass_mₑ": 3.5, "effective_density_of_valence_states_at_300_K_per_cm3": 1.6e+20, "valence_top_at": "Γ", "distance_to_the_next_valence_band_eV": 0.95}, "structure": {"cell": {"a": 8.266, "c": 17.075}, "sites": [["Tl", "6c", 0, 0, 0.2434], ["Sc", "3a", 0, 0, 0], ["In", "3b", 0, 0, 0.5], ["Br", "18f", 0.0393, 0.2791, 0.0889]], "relaxed_in": "r²SCAN+rVV10", "starting_structure": "a calculated one from the Alexandria database"}, "ground_state": {"method": "r²SCAN+rVV10", "program": "dft", "energy_above_hull_meV_per_atom": 41, "magnetic_order": "none"}, "notes_on_the_results": {"notes": ["HSE06 puts the valence top at zone-boundary point k = (0.5, 0, 0.5), so the holes' masses may differ from these.", "With spin–orbit coupling the valence top is at the zone-boundary point k = (0.5, 0, 0.5), so the holes' masses may differ from these.", "The remaining notes are on the crystal's structure and ground state.", "The crystal's relaxation began in space group R3 with 10 atoms in the primitive cell, and ended within 0.03 Å of the higher symmetry of space group R-3."]}, "run_times": {"this_property": ["r²SCAN+rVV10 single point with band energies (10 atoms, 3×3×3 k-mesh, bands at 30 k-points): 28 s on 4 vCPUs (Intel Xeon).", "r²SCAN+rVV10 single point with band energies, 4 runs (10 atoms, 3×3×3 k-mesh): from 19 s (bands at 228 k-points) to 43 s (bands at 260 k-points) on 16 vCPUs (Intel Xeon), summing to 2.0 min.", "BoltzTraP2, band interpolation and Boltzmann transport (10 atoms, 4 bands, 482 irreducible k-points): 5 s on 4 vCPUs (AMD EPYC).", "Together these used 35 vCPU-minutes."]}}